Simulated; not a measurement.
{"material": "amorphous SiO₂/largely crystalline HfO₂ with an oxide layer of 50% Al and 50% Mg, at 3.6×10¹⁴ cations/cm²", "family": "thinner and thicker dipole layers between amorphous silica and largely crystalline hafnia", "design": {"dopant": "Mg", "codopant": "Al", "share": 50, "cations": 4}, "added_cations_1e14_per_cm2": {"Al": 1.81, "Mg": 1.81}, "method": "Learned potentials made this structure. NEP89 quenched the two films, and PET-MAD relaxed them, and then, with every mass set to 25 u, melted the middle of the stack at 5000 K, held it at 3200 K for 4.5 ps, cooled it to 1400 K in 9 ps and then to 100 K, and relaxed it. r²SCAN at 500 eV (PAW, Γ point, dipole correction) then relaxed it for up to 12 steps, towards 0.12 eV/Å. Atoms tagged 0 stayed where the potentials put them, and those tagged 2 moved as one body. The undoped stacks' and crystalline oxides' values were calculated beforehand in the DFT code, with the same PAW files. A threshold shift is the vacuum step of a blank, which is the same stack with a layer of HfO₂, less this stack's. The blank's layer has as many cations as this one. What HSE06 adds to the blank is taken from a blank with eight. No cell was tested for whether bonds still join the silica to the hafnia.", "check_against_measurements": "At this dose the method failed its check. With La, Al and Y, mean shifts from the blank were 0.165 V off, where predicting no shift gives 0.166, though the three came out in the measured order. From the stack with no layer, which wasn't the check's zero, they were 0.05 V off. The measured values were interpolated or scaled from other doses, and the other elements and quantities are unchecked at this one. Measured with Al alone, in other stacks: +40 mV for each 10¹⁴/cm² (Suarez-Segovia et al., IEEE Electron Device Letters), and +0.12 V for 0.56 nm of its oxide (Zheng et al., IEEE Transactions on Electron Devices, 2022). Measured with Mg alone, in other stacks: −0.2 V (Ritzenthaler et al., ICICDT 2015) and −0.5 V (Sato et al., VLSI Symposium 2008), both at unknown doses.", "limits": "There is no silicon channel, gate metal or fixed charge, and the layer was put at the interface by hand. The potentials have no explicit long-range electrostatics. PET-MAD's energies favour large dipoles more than r²SCAN's do, so it probably exaggerates differences between layers. The slab's free faces can set its gap. The melt's height is fixed by an assumed volume for each oxide, which the added thickness mostly repeats.", "note": "This is one small glass. Its step scatters from glass to glass by 0.6 to 1.2 V, depending on the layer, so only the mean of many is a prediction. A state's shares are as the DFT code divides it among the atoms, and another division would give other shares.", "zero_of_the_shifts": "The blank only adds HfO₂ to HfO₂, which should shift nothing, yet its vacuum step lies 0.21 ± 0.05 V from that of the stack with no layer, for an unknown cause. So the zero of these shifts is unsure by about that much, and those from the blank were mostly more negative than the measured ones. This layer's mean shift is negative from the blank and positive from the stack with no layer, so the calculation doesn't show which way it moves a threshold.", "threshold_shift_of_all_cells_V": {"mean": -0.054, "standard_error": 0.075, "cells": 126, "mean_from_the_stack_with_no_layer": 0.156}, "r2SCAN": {"vacuum_step_hafnia_less_silica_eV": -1.471, "slab_gap_eV": 4.234, "highest_filled_state_shares": {"O": 0.94, "Si": 0.04, "Hf": 0.01, "Mg": 0.01, "Al": 0.0}, "lowest_empty_state_shares": {"O": 0.39, "Si": 0.0, "Hf": 0.61, "Mg": 0.0, "Al": 0.0}, "threshold_shift_V": -0.189, "largest_force_left_eV_per_angstrom": 0.099, "dopants": {"Al": {"effective_coordination_number": 3.96, "oxygen_bond_angstrom": 1.771, "share_of_its_oxygens_on_Si": 0.71, "share_of_its_oxygens_on_Hf": 0.43}, "Mg": {"effective_coordination_number": 4.01, "oxygen_bond_angstrom": 1.997, "share_of_its_oxygens_on_Si": 0.38, "share_of_its_oxygens_on_Hf": 0.88}}, "Si_O_Si_bridges": 42, "oxygens_on_one_Si": 11, "O_O_bonds": 0}, "structure_from_the_learned_potentials": {"cell_angstrom": [10.5, 10.5, 27.0], "elements": "O Si O O O O Si O O O Si O O O Si O O Si O Si O Si O O O Si O Si Si O Si Si O O O O Si O O O O O Si O O O O O Si Si Si Si O O O O O O O O Si O O Si Si Si O O Si O Si O O Hf O Hf Hf Hf Hf O Hf O Hf Hf O O Hf O Hf O Hf O Hf O O Hf O O O Hf O Hf O O O O O O O O O O Hf O O O O O O O O O O O Hf Hf Hf O Hf O O Hf O O O O Hf O Hf O Hf O O O O O Mg Al Mg O Al O O", "tags": "010100001001101001000101011101000010001111011110110101011011111010010011112211221221121212112222111112212221122121222111122212211112121112222121111111111", "positions_angstrom": [[2.121, 7.28, 5.117], [6.273, 8.539, 9.857], [10.264, 1.556, 7.852], [4.981, 3.37, 13.345], [2.691, 8.242, 7.607], [8.355, 8.876, 6.672], [4.831, 10.38, 6.001], [0.05, 10.174, 5.892], [1.034, 0.417, 12.417], [6.27, 8.581, 8.24], [0.687, 0.964, 6.629], [2.798, 9.342, 11.561], [1.337, 2.663, 9.956], [10.127, 7.461, 5.488], [1.185, 9.388, 12.071], [0.096, 8.623, 7.904], [5.405, 4.219, 6.267], [4.81, 5.803, 9.992], [1.073, 3.748, 7.457], [0.381, 2.865, 8.611], [3.674, 9.359, 5.423], [9.683, 5.103, 10.393], [3.021, 3.514, 5.594], [7.826, 8.7, 10.292], [0.8, 4.905, 5.133], [5.116, 4.926, 12.918], [6.569, 5.566, 13.086], [4.936, 1.763, 13.411], [0.868, 6.426, 5.701], [4.954, 4.855, 11.297], [1.425, 3.586, 5.882], [3.498, 0.993, 8.224], [4.831, 1.484, 5.527], [4.603, 10.494, 7.593], [6.353, 1.246, 14.012], [6.742, 6.724, 6.51], [9.913, 8.779, 6.442], [4.023, 2.496, 7.826], [3.322, 0.716, 9.78], [2.323, 3.258, 12.663], [8.894, 0.885, 13.58], [9.456, 6.65, 10.0], [6.857, 8.356, 6.754], [3.206, 5.641, 9.788], [2.562, 6.651, 12.189], [9.725, 3.937, 9.256], [5.541, 7.184, 10.395], [1.055, 6.288, 7.32], [2.073, 6.221, 10.76], [8.04, 4.917, 13.089], [1.317, 7.613, 8.21], [9.138, 8.004, 10.981], [0.813, 2.128, 5.479], [10.488, 8.964, 11.036], [2.126, 0.716, 7.371], [4.479, 0.985, 12.089], [10.352, 2.83, 12.194], [6.137, 9.443, 5.758], [8.697, 4.849, 11.61], [1.441, 7.327, 9.779], [3.961, 10.381, 11.021], [0.858, 4.986, 11.002], [2.488, 6.735, 15.847], [5.452, 5.758, 6.88], [7.846, 1.94, 14.153], [3.242, 7.932, 6.089], [4.287, 6.706, 6.274], [5.314, 9.679, 10.489], [4.372, 2.923, 6.283], [5.309, 5.519, 8.487], [1.202, 3.272, 11.5], [8.816, 7.596, 12.458], [9.604, 4.614, 16.402], [7.945, 5.824, 16.308], [2.545, 3.333, 19.862], [4.295, 4.747, 20.348], [4.431, 5.589, 16.226], [9.443, 3.24, 17.773], [4.295, 9.994, 20.361], [6.049, 5.859, 20.067], [6.019, 8.175, 17.707], [9.544, 3.329, 19.866], [0.795, 4.745, 20.348], [2.51, 8.197, 17.762], [2.691, 3.887, 15.79], [2.545, 0.607, 20.065], [9.579, 8.459, 17.716], [4.294, 8.62, 21.833], [0.924, 0.436, 16.505], [7.791, 3.372, 21.82], [4.234, 10.463, 16.069], [9.499, 10.127, 16.4], [9.546, 2.078, 21.449], [2.544, 8.581, 19.878], [4.291, 3.375, 21.818], [0.796, 9.993, 20.361], [8.753, 5.701, 14.29], [7.765, 9.666, 18.298], [3.768, 1.488, 14.533], [2.935, 7.593, 14.028], [5.619, 1.459, 16.867], [7.797, 4.745, 20.351], [0.794, 6.179, 21.878], [7.843, 1.953, 18.188], [4.296, 0.936, 21.878], [6.042, 3.335, 19.864], [6.042, 8.582, 19.878], [0.896, 4.469, 18.206], [7.745, 4.546, 18.175], [0.796, 0.935, 21.879], [0.798, 3.374, 21.818], [2.305, 9.459, 16.167], [2.545, 7.326, 21.457], [4.254, 4.189, 18.012], [7.8, 6.179, 21.881], [9.545, 0.602, 20.07], [6.047, 0.607, 20.067], [8.209, 2.132, 15.736], [0.524, 2.026, 17.645], [6.163, 9.562, 16.236], [0.772, 7.269, 18.002], [9.546, 5.857, 20.063], [9.543, 8.578, 19.876], [4.295, 6.18, 21.877], [6.159, 3.176, 17.729], [7.794, 9.992, 20.363], [6.045, 2.083, 21.448], [9.61, 7.287, 16.013], [2.396, 3.137, 17.698], [0.825, 9.778, 18.251], [0.954, 1.745, 14.773], [2.546, 2.084, 21.447], [4.265, 9.568, 18.048], [2.544, 5.859, 20.062], [4.225, 5.792, 14.034], [4.117, 9.037, 14.493], [7.535, 0.489, 16.794], [7.795, 0.934, 21.883], [9.547, 7.325, 21.457], [0.795, 8.62, 21.833], [6.047, 7.328, 21.459], [4.218, 6.978, 17.794], [7.79, 8.619, 21.834], [7.872, 7.208, 17.845], [7.83, 3.355, 13.441], [6.144, 4.378, 16.126], [0.641, 5.852, 16.667], [10.482, 1.45, 13.261], [9.732, 7.478, 14.064], [6.049, 6.834, 16.107], [2.425, 2.73, 14.414], [1.091, 8.438, 13.458], [2.835, 1.311, 16.999]]}, "structure_after_r2SCAN": {"cell_angstrom": [10.5, 10.5, 27.0], "elements": "O Si O O O O Si O O O Si O O O Si O O Si O Si O Si O O O Si O Si Si O Si Si O O O O Si O O O O O Si O O O O O Si Si Si Si O O O O O O O O Si O O Si Si Si O O Si O Si O O Hf O Hf Hf Hf Hf O Hf O Hf Hf O O Hf O Hf O Hf O Hf O O Hf O O O Hf O Hf O O O O O O O O O O Hf O O O O O O O O O O O Hf Hf Hf O Hf O O Hf O O O O Hf O Hf O Hf O O O O O Mg Al Mg O Al O O", "tags": "010100001001101001000101011101000010001111011110110101011011111010010011112211221221121212112222111112212221122121222111122212211112121112222121111111111", "positions_angstrom": [[2.121, 7.28, 5.117], [6.223, 8.473, 9.844], [10.264, 1.556, 7.852], [4.949, 3.202, 13.247], [2.691, 8.242, 7.607], [8.355, 8.876, 6.672], [4.831, 10.38, 6.001], [0.05, 10.174, 5.892], [1.031, 0.368, 12.174], [6.27, 8.581, 8.24], [0.687, 0.964, 6.629], [2.74, 9.217, 11.428], [1.342, 2.66, 9.928], [10.127, 7.461, 5.488], [1.136, 9.311, 11.928], [0.096, 8.623, 7.904], [5.405, 4.219, 6.267], [4.762, 5.751, 9.969], [1.073, 3.748, 7.457], [0.381, 2.865, 8.611], [3.674, 9.359, 5.423], [9.622, 5.07, 10.286], [3.021, 3.514, 5.594], [7.764, 8.658, 10.282], [0.8, 4.905, 5.133], [5.05, 4.76, 12.822], [6.511, 5.381, 12.991], [4.922, 1.601, 13.306], [0.868, 6.426, 5.701], [4.884, 4.723, 11.207], [1.425, 3.586, 5.882], [3.498, 0.993, 8.224], [4.831, 1.484, 5.527], [4.603, 10.494, 7.593], [6.34, 1.042, 13.855], [6.742, 6.724, 6.51], [9.913, 8.779, 6.442], [4.023, 2.496, 7.826], [3.256, 0.68, 9.753], [2.296, 3.192, 12.582], [8.872, 0.703, 13.326], [9.4, 6.605, 9.87], [6.857, 8.356, 6.754], [3.158, 5.613, 9.739], [2.488, 6.552, 12.16], [9.698, 3.9, 9.178], [5.502, 7.118, 10.407], [1.055, 6.288, 7.32], [2.019, 6.167, 10.716], [7.97, 4.717, 12.908], [1.317, 7.613, 8.21], [9.082, 7.929, 10.887], [0.813, 2.128, 5.479], [10.397, 8.913, 10.938], [2.126, 0.716, 7.371], [4.425, 0.879, 11.986], [10.311, 2.793, 12.135], [6.137, 9.443, 5.758], [8.567, 4.725, 11.412], [1.405, 7.307, 9.775], [3.891, 10.283, 10.94], [0.782, 4.961, 10.955], [2.433, 6.426, 15.71], [5.452, 5.758, 6.88], [7.831, 1.733, 13.954], [3.242, 7.932, 6.089], [4.287, 6.706, 6.274], [5.247, 9.606, 10.423], [4.372, 2.923, 6.283], [5.309, 5.519, 8.487], [1.159, 3.253, 11.451], [8.788, 7.414, 12.331], [9.556, 4.252, 16.141], [7.889, 5.452, 16.071], [2.502, 2.899, 19.584], [4.252, 4.313, 20.07], [4.368, 5.24, 16.032], [9.389, 2.831, 17.468], [4.252, 9.561, 20.083], [6.006, 5.425, 19.79], [5.995, 7.806, 17.442], [9.501, 2.896, 19.588], [0.752, 4.311, 20.07], [2.456, 7.796, 17.49], [2.651, 3.603, 15.628], [2.502, 0.173, 19.787], [9.559, 8.078, 17.463], [4.251, 8.187, 21.555], [0.888, 0.052, 16.212], [7.748, 2.938, 21.542], [4.229, 10.145, 15.845], [9.464, 9.755, 16.102], [9.503, 1.645, 21.172], [2.501, 8.147, 19.6], [4.248, 2.941, 21.541], [0.753, 9.559, 20.083], [8.747, 5.456, 14.087], [7.732, 9.276, 18.012], [3.747, 1.276, 14.395], [2.83, 7.49, 13.973], [5.593, 1.097, 16.598], [7.754, 4.311, 20.073], [0.752, 5.745, 21.601], [7.791, 1.542, 17.941], [4.252, 0.502, 21.6], [5.999, 2.901, 19.586], [6.0, 8.149, 19.6], [0.833, 4.047, 17.941], [7.711, 4.141, 17.901], [0.753, 0.501, 21.602], [0.755, 2.94, 21.54], [2.262, 9.042, 15.818], [2.502, 6.892, 21.179], [4.218, 3.783, 17.787], [7.758, 5.745, 21.603], [9.502, 0.168, 19.792], [6.004, 0.174, 19.789], [8.225, 1.853, 15.541], [0.472, 1.613, 17.377], [6.147, 9.21, 15.987], [0.734, 6.864, 17.81], [9.503, 5.423, 19.785], [9.5, 8.145, 19.598], [4.252, 5.746, 21.599], [6.118, 2.797, 17.47], [7.751, 9.559, 20.085], [6.002, 1.649, 21.17], [9.642, 6.931, 15.809], [2.336, 2.733, 17.472], [0.808, 9.379, 17.943], [0.931, 1.493, 14.578], [2.503, 1.65, 21.169], [4.214, 9.183, 17.764], [2.501, 5.426, 19.785], [4.143, 5.596, 13.916], [4.164, 8.837, 14.226], [7.528, 0.117, 16.523], [7.752, 0.5, 21.605], [9.504, 6.892, 21.179], [0.752, 8.187, 21.555], [6.004, 6.894, 21.181], [4.192, 6.6, 17.591], [7.747, 8.185, 21.556], [7.853, 6.821, 17.588], [7.772, 3.151, 13.251], [6.089, 4.032, 15.89], [0.6, 5.465, 16.443], [10.448, 1.322, 13.068], [9.704, 7.287, 13.913], [6.011, 6.483, 15.88], [2.395, 2.492, 14.246], [1.019, 8.389, 13.324], [2.774, 0.907, 16.771]]}, "run_times": ["melt and quench of 2 cells with the learned potential PET-MAD, 64 runs (153 atoms): 1,910 to 5,342 s each on 4 vCPUs (AMD EPYC, Intel Xeon).", "r²SCAN relaxation, 128 runs (153 atoms): 105 to 599 s each on 16 vCPUs (AMD EPYC, Intel Xeon).", "HSE06 single point, 3 runs (153 atoms): 315 to 392 s each on 16 vCPUs (AMD EPYC)."]}